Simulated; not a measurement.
{"formula": "Ti4CuGa3", "space_group": "P4/mmm", "property": "electric field gradients and quadrupole couplings", "method": {"name": "r²SCAN", "program": "dft", "known_error": "In our tests on 74 crystals, none a known magnet or with a U, 83 quadrupole couplings lay typically 10% from the measured ones, but small ones can be far off, and in four salts with nearly degenerate d orbitals Fe's Mössbauer splittings were mostly 1.6 to 3 times too large."}, "notes": ["The gradients are for atoms at rest. Vzz is the tensor's principal value of largest size. A coupling is the size of eQVzz/h, for the isotope's tabulated quadrupole moment Q (Stone, IAEA, INDC(NDS)-0833, 2021). A site's number counts its element's sites in the structure's order.", "The remaining notes are on the crystal's structure and ground state.", "r²SCAN can give a metal moments that are too large, or that the real one lacks, and can choose the wrong order."], "caution": "The crystal's structure or ground state is in some doubt; see the notes after the results.", "values": {"sites": {"Ti1": {"Vzz_1e21_V_per_m2": 1.46, "asymmetry": 0.02, "isotope": "49Ti", "quadrupole_coupling_size_MHz": 8.72, "highest_NQR_line_MHz": 1.87}, "Ti2": {"Vzz_1e21_V_per_m2": 2.99, "asymmetry": 0.05, "isotope": "49Ti", "quadrupole_coupling_size_MHz": 17.9, "highest_NQR_line_MHz": 3.83}, "Cu": {"Vzz_1e21_V_per_m2": -3.57, "asymmetry": 0.06, "Vzz_axis": "along c", "isotope": "63Cu", "quadrupole_coupling_size_MHz": 19.0, "highest_NQR_line_MHz": 9.49}, "Ga1": {"Vzz_1e21_V_per_m2": -8.94, "asymmetry": 0.02, "isotope": "69Ga", "quadrupole_coupling_size_MHz": 37.0, "highest_NQR_line_MHz": 18.5}, "Ga2": {"Vzz_1e21_V_per_m2": -8.55, "asymmetry": 0.03, "isotope": "69Ga", "quadrupole_coupling_size_MHz": 35.4, "highest_NQR_line_MHz": 17.7}}}, "structure": {"cell": {"a": 2.792, "c": 15.546}, "sites": [["Ti", "2g", 0, 0, 0.1179], ["Ti", "2g", 0, 0, 0.3719], ["Cu", "1c", 0.5, 0.5, 0], ["Ga", "1d", 0.5, 0.5, 0.5], ["Ga", "2h", 0.5, 0.5, 0.2454]], "relaxed_in": "r²SCAN", "starting_structure": "a calculated one from the Alexandria database"}, "ground_state": {"method": "r²SCAN", "program": "dft", "energy_above_hull_meV_per_atom": 39, "magnetic_order": "antiferromagnetic"}, "notes_on_the_results": {"notes": ["By Löwdin's projections, Cu's d orbitals hold 9.64 electrons, and dxy + dx²−y² − (dxz + dyz)/2 − dz² is +0.02, with z along the axis of Vzz. These counts move charge from anions to cations, so they compare only between sites with like neighbours, and to about 0.03 electron. A positive imbalance makes Vzz more positive, but uneven p orbitals, which aren't counted, often outweigh it.", "At Ti1, Ti2, Ga1 and Ga2, a coarser mesh of k-points may change the gradient by up to a quarter, or by 0.04 × 10²¹ V/m² where it is small.", "The gradients are those of the magnetic state, whose order, uneven filling of the orbitals or slight distortion can give a site a gradient or an asymmetry that the structure's symmetry forbids. Where it makes a site's atoms differ, the largest is given. Vzz runs from −3.57 to −3.12 at Cu. An NQR line leaves out the hyperfine field of that order, which would split it.", "The remaining notes are on the crystal's structure and ground state.", "In its magnetic order, a distortion strains the crystal by up to 0.4% and shifts atoms by up to 0.02 Å, which is averaged out in the structure that is given."]}, "run_times": {"this_property": ["r²SCAN single point with electric field gradients, 2 runs (32 atoms, spin-polarised): 84 s (108 k-points) and 2.4 min (216 k-points) on 16 vCPUs (AMD EPYC).", "r²SCAN single point (32 atoms, 256 k-points, spin-polarised): 4.2 min on 16 vCPUs (AMD EPYC).", "Together these used 2.1 vCPU-hours."]}}